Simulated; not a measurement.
{"series": "The ions of BHₙ(NMe2), in the gas", "what_changes": "the number of H ligands, n", "about": "These values are gathered from the members' own records, and the series may have further members that aren't given here. A pair of members is compared in the methods that have both. The methods disagree on it if two put it in opposite orders, each by more than any stated margin, and it's otherwise too close to tell if one is within that margin. Signs are counted likewise. A percentage is null where the mean size is within the margin. Agreement between methods doesn't show that they're right.", "quantities": [{"quantity": "the vertical ionisation energy, in eV", "methods_and_checks": ["Single points in PySCF, in a triple-zeta basis with diffuse functions (quadruple zeta for CCSD(T)), on ωB97X-D3(BJ) structures, with a shared spin–orbit shift and, unless the value is vertical, zero-point energy. A member may never have been made. The check that follows covers only the members that are marked as within it. On 58 measured vertical ionisation energies of main-group molecules (all closed-shell, and mostly halides, hydrides and organics), ωB97M-V is off by a mean of 0.14 eV (1.3%), which passes the limit of 3% that was set beforehand, as do its trends."], "members": [{"member": "B(NMe2)", "note": "It's within the check.", "ωB97M-V": 8.56, "PBE0-D3(BJ)": 8.27, "r²SCAN-D4": 8.13, "B2GP-PLYP-D3(BJ)": 8.33, "CCSD(T)": 8.53}, {"member": "BH(NMe2)", "ωB97M-V": 7.43, "PBE0-D3(BJ)": 7.65, "r²SCAN-D4": 7.72, "B2GP-PLYP-D3(BJ)": 7.51, "CCSD(T)": 7.52}, {"member": "BH2(NMe2)", "note": "It's within the check.", "ωB97M-V": 9.62, "PBE0-D3(BJ)": 9.5, "r²SCAN-D4": 9.42, "B2GP-PLYP-D3(BJ)": 9.63, "CCSD(T)": 9.75}], "agreement": {"margin": 0.05, "all methods": {"on_each_member's_sign": {"agree": 3, "disagree": 0}, "on_each_pair's_order": {"agree": 3, "disagree": 0}}, "PBE0-D3(BJ) against ωB97M-V": {"on_each_member's_sign": {"agree": 3, "disagree": 0}, "on_each_pair's_order": {"agree": 3, "disagree": 0}, "mean_difference": -0.0633, "mean_absolute_difference_as_percent_of_the_mean_size": 2.5, "mean_absolute_difference_in_changes_between_members_as_percent_of_their_mean_size": 23.3}, "r²SCAN-D4 against ωB97M-V": {"on_each_member's_sign": {"agree": 3, "disagree": 0}, "on_each_pair's_order": {"agree": 3, "disagree": 0}, "mean_difference": -0.113, "mean_absolute_difference_as_percent_of_the_mean_size": 3.6, "mean_absolute_difference_in_changes_between_members_as_percent_of_their_mean_size": 32.9}, "B2GP-PLYP-D3(BJ) against ωB97M-V": {"on_each_member's_sign": {"agree": 3, "disagree": 0}, "on_each_pair's_order": {"agree": 3, "disagree": 0}, "mean_difference": -0.0467, "mean_absolute_difference_as_percent_of_the_mean_size": 1.2, "mean_absolute_difference_in_changes_between_members_as_percent_of_their_mean_size": 14.2}, "CCSD(T) against ωB97M-V": {"on_each_member's_sign": {"agree": 3, "disagree": 0}, "on_each_pair's_order": {"agree": 3, "disagree": 0}, "mean_difference": 0.0633, "mean_absolute_difference_as_percent_of_the_mean_size": 1.0, "mean_absolute_difference_in_changes_between_members_as_percent_of_their_mean_size": 7.3}}}, {"quantity": "the adiabatic ionisation energy, in eV", "methods_and_checks": ["Single points in PySCF, in a triple-zeta basis with diffuse functions (quadruple zeta for CCSD(T)), on ωB97X-D3(BJ) structures, with a shared spin–orbit shift and, unless the value is vertical, zero-point energy. A member may never have been made. Each ion has the lowest form that any start reached. Other isomers weren't searched for, and may lie lower. The check that follows covers only the members that are marked as within it. On 34 measured adiabatic ionisation energies of main-group molecules (mostly small hydrides, halides and alkyls, and none of Ga, In, Sn or Zn), ωB97M-V is off by a mean of 0.16 eV (1.6%), which passes the limit of 3% that was set beforehand, as do its trends."], "members": [{"member": "B(NMe2)", "ωB97M-V": 8.43, "PBE0-D3(BJ)": 8.16, "r²SCAN-D4": 8.02, "B2GP-PLYP-D3(BJ)": 8.2, "CCSD(T)": 8.42}, {"member": "BH(NMe2)", "ωB97M-V": 6.24, "PBE0-D3(BJ)": 6.49, "r²SCAN-D4": 6.56, "B2GP-PLYP-D3(BJ)": 6.31, "CCSD(T)": 6.37}, {"member": "BH2(NMe2)", "ωB97M-V": 9.16, "PBE0-D3(BJ)": 9.03, "r²SCAN-D4": 8.93, "B2GP-PLYP-D3(BJ)": 9.16, "CCSD(T)": 9.28}], "agreement": {"margin": 0.05, "all methods": {"on_each_member's_sign": {"agree": 3, "disagree": 0}, "on_each_pair's_order": {"agree": 3, "disagree": 0}}, "PBE0-D3(BJ) against ωB97M-V": {"on_each_member's_sign": {"agree": 3, "disagree": 0}, "on_each_pair's_order": {"agree": 3, "disagree": 0}, "mean_difference": -0.05, "mean_absolute_difference_as_percent_of_the_mean_size": 2.7, "mean_absolute_difference_in_changes_between_members_as_percent_of_their_mean_size": 17.8}, "r²SCAN-D4 against ωB97M-V": {"on_each_member's_sign": {"agree": 3, "disagree": 0}, "on_each_pair's_order": {"agree": 3, "disagree": 0}, "mean_difference": -0.107, "mean_absolute_difference_as_percent_of_the_mean_size": 4.0, "mean_absolute_difference_in_changes_between_members_as_percent_of_their_mean_size": 25.0}, "B2GP-PLYP-D3(BJ) against ωB97M-V": {"on_each_member's_sign": {"agree": 3, "disagree": 0}, "on_each_pair's_order": {"agree": 3, "disagree": 0}, "mean_difference": -0.0533, "mean_absolute_difference_as_percent_of_the_mean_size": 1.3, "mean_absolute_difference_in_changes_between_members_as_percent_of_their_mean_size": 10.3}, "CCSD(T) against ωB97M-V": {"on_each_member's_sign": {"agree": 3, "disagree": 0}, "on_each_pair's_order": {"agree": 3, "disagree": 0}, "mean_difference": 0.08, "mean_absolute_difference_as_percent_of_the_mean_size": 1.1, "mean_absolute_difference_in_changes_between_members_as_percent_of_their_mean_size": 4.8}}}, {"quantity": "the peak of the total cross section for ionisation by electrons, in Å²", "methods_and_checks": ["The binary-encounter-Bethe (BEB) model, on PySCF's Hartree–Fock orbitals with its threshold moved to DFT's ionisation energy, or on G₀W₀'s levels from ωB97X-D3(BJ). Both have core potentials beyond Ne. On 13 measured peak cross sections of main-group molecules (etchants, CO2 and halides of Si, Ga, Ge and Sn), BEB on Hartree–Fock's levels is off by a mean of 1.54 Å² (20.6%), and it misses the limits that were set beforehand (20% in values, 50% in their differences, and 85% of those with the right sign). On those 13, BEB on G₀W₀'s levels is off by 22.7%, and misses the limits too. On 7 more (alcohols, oxides of nitrogen and C2H2), which are too few to judge, the two are off by 12.5% and 20.6%, or 16.1% and 19.5% with a rough value for SiMe4."], "members": [{"member": "B(NMe2)", "BEB on Hartree–Fock's levels": 9.39, "BEB on G₀W₀'s levels": 10.1}, {"member": "BH(NMe2)", "BEB on Hartree–Fock's levels": 9.9, "BEB on G₀W₀'s levels": 10.7}, {"member": "BH2(NMe2)", "BEB on Hartree–Fock's levels": 10.0, "BEB on G₀W₀'s levels": 10.8}], "agreement": {"BEB on G₀W₀'s levels against BEB on Hartree–Fock's levels": {"on_each_member's_sign": {"agree": 3, "disagree": 0}, "on_each_pair's_order": {"agree": 3, "disagree": 0}, "mean_difference": 0.77, "mean_absolute_difference_as_percent_of_the_mean_size": 7.9, "mean_absolute_difference_in_changes_between_members_as_percent_of_their_mean_size": 14.8}}}, {"quantity": "the mean static electronic polarisability, in Å³", "methods_and_checks": ["ωB97M-V without its VV10 term, in PySCF, with all electrons in x2c-TZVPPall and diffuse functions. The polarisability is the electronic part alone, from the dipole in small static fields. The check that follows covers only the members that are marked as within it. On 16 measured polarisabilities (of hydrides, halides, three metallocenes and OsO4), ωB97M-V is off by a mean of 0.31 Å³ (3.6%), which passes the limit of 6% that was set beforehand, as do its trends."], "members": [{"member": "B(NMe2)", "ωB97M-V": 8.22}, {"member": "BH(NMe2)", "ωB97M-V": 8.18}, {"member": "BH2(NMe2)", "ωB97M-V": 7.65}]}]}